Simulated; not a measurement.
{"formula": "Tl10Hg3Cl16", "space_group": "I4/m", "property": "orbital make-up of the electronic states", "method": {"name": "r²SCAN+rVV10, with Löwdin's projections of the states", "program": "our DFT code", "known_error": "In our tests on 61 crystals, our DFT code and VASP agreed within 0.05 eV on a centre and 1 point on a share nine times in ten, but another choice of orbitals often changes a share by 10 to 60% of itself, and typically moves a centre by 0.1 eV, or by 0.3 for an early metal's d and 0.7 for a metal's p."}, "notes": ["Our DFT code projects the states on free atoms' orbitals, made orthogonal by Löwdin's method, and our own script averages over energy, so counts and shares are approximate.", "A shell's centre is the mean energy of the middle 80% of its filled states, over all its element's atoms, and its marks are the means around their 10% and 90% points. Its count includes its share of the bonds, so a formally empty shell has one too.", "Energies are from the valence-band top, and states are counted down to −17 eV. A shell may have gaps between its marks, so its centre is a mean and needn't be a level. Weight in a distant band can pull a mark far out, and the centre too.", "The shares of the highest filled and the lowest empty state are means over any states that are degenerate with them. Those within 0.3 eV can differ, since a flatter band nearby can outweigh that state.", "These states are calculated without spin–orbit coupling, which would split Hg 5d and Tl 6p.", "The remaining notes are on the crystal's structure and ground state.", "Without spin–orbit coupling, the gap in r²SCAN+rVV10 of a halide of Tl or Pb is typically about 10% too narrow."], "caution": "Some of these results are doubtful; see the notes after them.", "values": {"filled_shells": {"Tl 6s": {"electrons_per_atom": 1.9, "centre_eV": -2.99, "lower_mark_eV": -4.8, "upper_mark_eV": -0.3}, "Tl 6p": {"electrons_per_atom": 0.8, "centre_eV": null, "lower_mark_eV": null, "upper_mark_eV": -1.1}, "Hg 5d": {"electrons_per_atom": 9.9, "centre_eV": -5.78, "lower_mark_eV": -6.2, "upper_mark_eV": -3.7}, "Cl 3p": {"electrons_per_atom": 5.5, "centre_eV": -1.82, "lower_mark_eV": -4.2, "upper_mark_eV": -0.6}}, "shares_within_0.3_eV_of_the_valence_band_top_percent": {"Cl 3p": 60, "Tl 6s": 34, "Tl 6p": 3, "Hg 5d": 1, "the rest": 1}, "shares_within_0.3_eV_of_the_conduction_band_bottom_percent": {"Cl 3p": 26, "Tl 6p": 22, "Tl 6s": 2, "the rest": 50}, "shares_of_the_highest_filled_state_percent": {"Cl 3p": 54, "Tl 6s": 43, "Tl 6p": 1, "Hg 5d": 1, "the rest": 1}, "shares_of_the_lowest_empty_state_percent": {"Cl 3p": 26, "Tl 6p": 25, "Tl 6s": 1, "the rest": 48}}, "structure": {"cell": {"a": 8.306, "c": 23.699}, "sites": [["Tl", "4e", 0, 0, 0.2632], ["Tl", "16i", 0.1326, 0.3363, 0.4105], ["Hg", "2a", 0, 0, 0], ["Hg", "4d", 0, 0.5, 0.25], ["Cl", "4e", 0, 0, 0.1002], ["Cl", "4e", 0, 0, 0.3993], ["Cl", "8h", 0.1512, 0.3257, 0], ["Cl", "16i", 0.173, 0.665, 0.3148]], "relaxed_in": "r²SCAN+rVV10", "starting_structure": "a calculated one from the Materials Project"}, "ground_state": {"method": "r²SCAN+rVV10", "program": "our DFT code", "energy_above_hull_meV_per_atom": 9, "magnetic_order": "none"}, "notes_on_the_results": {"notes": ["Part of Tl 6p lies far down, among the s bands, which pull its lower mark down to −14.3 eV, and can pull its centre too, which comes out at −4.72 eV, so neither is given as a value.", "The rest of the states lies in shells that aren't named, such as most elements' outer s, or in no orbital, as between the atoms. At the conduction-band bottom it is so large that the named shells are a poor description. Most metals' empty p shells aren't projected on, so their neighbours' counts and shares take in part of that weight."]}, "run_times": {"this_property": ["Our DFT code, r²SCAN+rVV10 single point with density of states (29 atoms, 4×4×4 k-mesh, 7×7×7 k-mesh for the density of states): 99 s on 16 vCPUs (AMD EPYC)."]}}